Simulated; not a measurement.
{"formula": "La2YCoBi", "space_group": "P4/mmm", "property": "electric field gradients and quadrupole couplings", "method": {"name": "r²SCAN+rVV10", "program": "dft", "known_error": "In our tests on 74 crystals, 83 quadrupole couplings of various elements lay typically 10% from the measured ones, and within 25% four times in five, though small ones can be far off."}, "notes": ["Spin–orbit coupling is left out, which can move the gradients at and beside Bi. In our tests it moved some heavy elements' by next to nothing, and Bi's in Bi₂Se₃ by over half.", "The remaining notes are on the crystal's structure and ground state.", "r²SCAN puts the magnetic metals Cr, Fe and Co too low in energy beside many of their compounds, so one that has been made can seem unstable, most of all where that element is among its competing phases."], "caution": "Some of these results are doubtful; see the notes after them.", "structure": {"cell": {"a": 5.057, "c": 5.54}, "sites": [["La", "2e", 0, 0.5, 0.5], ["Y", "1a", 0, 0, 0], ["Co", "1b", 0, 0, 0.5], ["Bi", "1c", 0.5, 0.5, 0]], "relaxed_in": "r²SCAN+rVV10", "starting_structure": "a calculated one from the Alexandria database"}, "values": {"sites": null}, "ground_state": {"method": "r²SCAN+rVV10", "program": "dft", "energy_above_hull_meV_per_atom": 91, "magnetic_order": "none"}, "notes_on_the_results": {"notes": ["The gradients are for atoms at rest. Vzz is the tensor's principal value of largest size, in 10²¹ V/m², and η its asymmetry. C_Q is the size of eQVzz/h, for ²⁰⁹Bi, which has spin 9/2 and Q = −422 mb (arXiv:2503.19488). None is given as a value, since a gradient at Bi didn't settle.", "The gradient at Bi didn't settle, since its Vzz of about −0.11 changes by 0.13 on a coarser mesh of k-points.", "Vzz at other sites: La +21.5, Y −19.4, Co −12.3.", "At another element's site that isn't called unsure, a coarser mesh of k-points may change the gradient by up to a quarter, or by 0.04 × 10²¹ V/m² where it is small."]}, "run_times": {"this_property": ["r²SCAN+rVV10 single point with electric field gradients (5 atoms, 2,816 k-points, 800 eV cutoff): 31 s on 16 vCPUs (AMD EPYC).", "r²SCAN+rVV10 single point with electric field gradients (5 atoms, 1,296 k-points, 800 eV cutoff): 68 s on 4 vCPUs (AMD EPYC).", "Together these used 13 vCPU-minutes."]}}